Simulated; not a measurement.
{"formula": "Na2SrGeS4", "space_group": "R3c", "property": "the band gap in LAK, TASK, mTASK or HLE17, semilocal stand-ins for a hybrid", "method": {"name": "a meta-GGA made for gaps, starting from the crystal as relaxed in r²SCAN", "program": "VASP 6.6.1", "settings": {"functional": "mTASK"}, "run_in": "mTASK", "in_general": "Each meta-GGA is self-consistent on the ground state's structure and magnetic order, without spin–orbit coupling. Against measured gaps, our mean signed errors for s–p semiconductors and for insulators over 4.5 eV were: TASK +0.1 and −0.5 eV, mTASK +0.4 and +0.5, LAK −0.2 and −2.4, HLE17 −0.3 and −1.7, and r²SCAN −0.6 and −2.5. All were low for oxides with empty d shells, and TASK averaged −0.7 in oxides and fluorides. VASP gives the levels, and our own scripts find the band edges. Any check in GPAW calls Libxc through a wrapper of our own for LAK and HLE17, and makes some of its PAW files afresh.", "caveats": ["Where Na or a heavier alkali is a main cation, and any other metal is Bi or of groups 1 and 2, mTASK can make a gap far too wide."]}, "notes": ["Where Na or a heavier alkali is a main cation, and any other metal is Bi or of groups 1 and 2, mTASK can make a gap far too wide. TASK gives CsK₂Sb 2.9 eV, and mTASK 3.4, for a measured 1.2 (as quoted by Aryal et al., 2025). In our 19 such crystals to which r²SCAN gives under 3.5 eV, TASK lay 1.1 eV over HSE06 on average, though HSE06 may itself be too low."], "values": {"band_gap_in_mTASK_in_eV": 4.35, "excess_of_the_least_direct_gap_over_the_band_gap_in_mTASK_in_eV": 0.05}, "structure": {"cell": {"a": 23.673, "c": 6.948}, "sites": [["Na", "18b", 0.0064, 0.4648, 0], ["Na", "18b", 0.0673, 0.358, 0.8134], ["Sr", "18b", 0.145, 0.0103, 0.2739], ["Ge", "18b", -0.0003, 0.191, 0.7778], ["S", "18b", 0.002, 0.2532, 0.5322], ["S", "18b", 0.0082, 0.1064, 0.6821], ["S", "18b", 0.0741, 0.2534, 0.9915], ["S", "18b", 0.1852, 0.4258, 0.6112]], "relaxed_in": "r²SCAN", "starting_structure": "a measured one from the Crystallography Open Database"}, "notes_on_the_results": {"notes": ["Band gap in mTASK, by VASP, on the structure that r²SCAN gave: 4.35 eV, indirect, from Γ to a point near k = (1, 0, 0.08). The least direct gap is 4.39 eV, at a point near k = (1, 0, 0.08). Here k is in the reciprocal axes of the conventional cell.", "Band gap in r²SCAN itself, by our DFT code in the ground state: 3.18 eV, direct, at Γ."]}, "run_times": {"this_calculation": ["VASP, mTASK ground state and band-edge search (48 atoms, 8 k-points): 55 min on 16 vCPUs (AMD EPYC)."]}}